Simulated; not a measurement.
{"material": "amorphous SiO₂/largely crystalline HfO₂ with an oxide layer of 75% Lu and 25% Pm", "family": "dipole layers between amorphous silica and largely crystalline hafnia", "design": {"dopant": "Pm", "codopant": "Lu", "share": 75}, "added_cations_1e14_per_cm2": {"Lu": 5.44, "Pm": 1.81}, "method": "Learned potentials made this structure. NEP89 quenched the two films, and PET-MAD relaxed them, and then, with every mass set to 25 u, melted the middle of the stack at 5000 K, held it at 3200 K for 4.5 ps, cooled it to 1400 K in 9 ps and then to 100 K, and relaxed it. r²SCAN in our DFT code at 500 eV (PAW, Γ point, dipole correction) then relaxed it for up to 12 steps, towards 0.12 eV/Å. Atoms tagged 0 stayed where the potentials put them, and those tagged 2 moved as one body. The undoped stacks' and crystalline oxides' values were calculated beforehand in our DFT code, with the same PAW files. A threshold shift is the vacuum step of a blank, which is the same stack with a layer of HfO₂, less this stack's. The learned potential is poor for open 4f shells, so it melted La in place of Pm, and only the DFT relaxation tells the two apart. There Pm is trivalent, with its 4f electrons held in the core, so their levels are left out of the gap.", "check_against_measurements": "This method missed its check: for six elements, differences between mean shifts were 0.32 V off, where 0.25 was allowed and predicting no change gives 0.44. That supports a large change's direction, and not its size. The other quantities are unchecked. No measured shift was compared for Lu. No measured shift was compared for Pm.", "limits": "There is no silicon channel, gate metal or fixed charge, and the layer was put at the interface by hand. The potentials have no explicit long-range electrostatics. PET-MAD's energies favour large dipoles more than r²SCAN's do, so it probably exaggerates differences between layers. The slab's free faces can set its gap. The melt's height is fixed by an assumed volume for each oxide, which the added thickness mostly repeats.", "note": "This is one small glass. Its step scatters from glass to glass by 0.6 to 1.2 V, depending on the layer, so only the mean of many is a prediction. A state's shares are as our DFT code divides it among the atoms, and another division would give other shares.", "caution": "Some of these results are doubtful; see the notes after them.", "zero_of_the_shifts": "The blank only adds HfO₂ to HfO₂, which should shift nothing, yet its vacuum step lies 0.26 ± 0.05 V from that of the stack with no layer, for an unknown cause. So the zero of these shifts is unsure by about that much, and those from the blank were mostly more negative than the measured ones.", "threshold_shift_of_all_cells_V": {"mean": -0.288, "standard_error": 0.068, "cells": 128, "mean_from_the_stack_with_no_layer": -0.024}, "r2SCAN": {"vacuum_step_hafnia_less_silica_eV": -1.377, "slab_gap_eV": 3.924, "highest_filled_state_shares": {"O": 0.87, "Si": 0.0, "Hf": 0.03, "Lu": 0.09, "Pm": 0.0}, "lowest_empty_state_shares": {"O": 0.39, "Si": 0.0, "Hf": 0.61, "Lu": 0.0, "Pm": 0.0}, "threshold_shift_V": 0.008, "largest_force_left_eV_per_angstrom": 0.116, "dopants": {"Lu": {"effective_coordination_number": 5.49, "oxygen_bond_angstrom": 2.207, "share_of_its_oxygens_on_Si": 0.2, "share_of_its_oxygens_on_Hf": 0.76}, "Pm": {"effective_coordination_number": 4.37, "oxygen_bond_angstrom": 2.336, "share_of_its_oxygens_on_Si": 0.12, "share_of_its_oxygens_on_Hf": 0.62}}, "Si_O_Si_bridges": 44, "oxygens_on_one_Si": 8, "O_O_bonds": 0}, "structure_from_the_learned_potentials": {"cell_angstrom": [10.5, 10.5, 29.0], "elements": "O O Si O O O O Si Si O O Si O O O Si O O Si Si Si O O Si O O O Si O O Si Si O O O O O Si Si O O O Si Si O O Si O O Si O O O O O O O O O Si O Si Si O O O O Si Si O O Si Hf O O O Hf Hf O O O Hf O Hf O Hf Hf O O Hf Hf O O O O Hf O O O O Hf Hf O Hf Hf O O O O O O O O O Hf Hf Hf Hf O O O O O Hf O O Hf O O O O Hf O O O Hf Hf O O O Hf O O O Lu Lu O O Lu O Pm Lu O O O O Pm O O Lu Lu O O O", "tags": "10001011101011000110110111110011001110110101000100010101111001010000100011221212111121222222212221121212211211221112122212211111111212221122122111111111111111111111", "positions_angstrom": [[9.854, 2.863, 10.277], [0.514, 7.755, 7.886], [7.578, 5.099, 5.925], [5.448, 2.96, 7.279], [9.915, 0.385, 11.137], [6.96, 9.418, 5.707], [8.977, 7.575, 11.665], [9.28, 3.42, 11.688], [2.629, 0.538, 9.303], [1.35, 4.02, 5.34], [4.613, 0.002, 12.848], [0.034, 3.964, 6.325], [1.279, 1.385, 9.458], [3.007, 0.606, 18.06], [3.249, 5.728, 5.57], [6.077, 6.374, 8.178], [7.47, 6.648, 5.351], [9.894, 6.23, 9.646], [10.218, 1.322, 9.868], [3.808, 7.034, 6.335], [4.229, 3.816, 11.213], [9.692, 4.978, 11.922], [5.039, 7.69, 5.506], [6.775, 1.45, 15.033], [5.741, 0.76, 10.544], [7.65, 9.425, 10.123], [6.289, 2.206, 13.67], [6.72, 3.602, 12.913], [6.71, 7.757, 7.611], [0.316, 5.029, 7.516], [6.313, 10.166, 9.492], [4.388, 0.776, 11.509], [4.504, 6.445, 7.709], [2.979, 3.756, 7.412], [9.825, 2.582, 12.982], [3.167, 0.036, 10.722], [1.098, 6.768, 11.654], [4.164, 3.02, 8.236], [10.015, 6.399, 11.244], [7.85, 9.647, 12.821], [4.05, 3.232, 5.088], [1.989, 6.094, 9.303], [5.555, 2.891, 5.672], [7.773, 8.658, 11.545], [9.461, 0.794, 8.519], [3.743, 1.508, 8.644], [9.966, 0.881, 6.989], [5.203, 8.939, 9.536], [0.534, 10.145, 6.676], [2.902, 4.169, 5.82], [2.411, 9.718, 8.416], [6.019, 6.414, 9.789], [6.595, 4.036, 5.16], [5.433, 4.315, 12.184], [0.008, 2.388, 6.712], [6.808, 2.398, 16.334], [6.231, 7.983, 11.796], [2.952, 4.816, 11.442], [3.727, 7.26, 11.001], [0.559, 6.25, 8.527], [9.084, 4.483, 5.759], [5.221, 7.645, 10.513], [1.488, 8.949, 7.33], [4.537, 3.829, 9.606], [8.576, 0.774, 6.179], [6.12, 1.372, 5.497], [6.996, 5.216, 7.46], [7.029, 0.372, 6.433], [2.459, 6.236, 10.848], [2.605, 8.134, 6.444], [6.599, 0.377, 8.058], [6.583, 7.89, 5.987], [9.394, 0.544, 13.063], [8.172, 1.967, 20.231], [6.455, 5.553, 23.904], [1.536, 0.305, 22.098], [4.141, 3.95, 19.772], [2.647, 9.052, 22.38], [8.174, 5.334, 16.648], [9.313, 3.804, 21.9], [5.355, 8.974, 20.003], [1.854, 5.569, 18.037], [2.827, 9.091, 20.21], [9.527, 3.636, 19.828], [4.013, 2.055, 23.868], [1.485, 2.146, 18.237], [0.061, 0.302, 23.485], [4.066, 0.306, 21.904], [9.262, 2.055, 23.86], [2.65, 2.055, 22.389], [7.897, 5.553, 22.376], [9.26, 5.558, 23.856], [6.456, 9.048, 23.905], [3.222, 2.092, 20.248], [1.204, 2.053, 23.912], [5.312, 0.3, 23.489], [4.064, 3.802, 21.905], [8.082, 9.118, 20.206], [5.814, 0.175, 15.314], [6.782, 3.801, 22.097], [4.258, 7.334, 19.86], [5.31, 7.3, 23.483], [3.094, 7.216, 18.228], [5.311, 3.801, 23.49], [7.899, 2.052, 22.382], [5.899, 3.45, 19.01], [2.846, 5.552, 20.203], [1.533, 3.803, 22.099], [5.488, 5.791, 19.831], [0.261, 1.997, 19.933], [9.311, 7.302, 21.893], [6.783, 0.302, 22.095], [0.438, 0.246, 18.246], [5.47, 5.536, 17.143], [7.11, 2.007, 18.269], [0.058, 3.803, 23.488], [8.312, 7.148, 15.926], [2.647, 5.555, 22.382], [1.203, 5.556, 23.906], [9.315, 0.307, 21.898], [7.775, 7.323, 18.209], [4.061, 7.3, 21.898], [6.456, 2.049, 23.909], [4.074, 0.212, 19.768], [8.337, 0.327, 18.03], [2.968, 3.76, 18.136], [9.558, 0.255, 19.763], [5.695, 0.693, 18.742], [1.747, 9.357, 16.357], [0.183, 10.156, 14.132], [0.534, 2.217, 16.511], [0.058, 7.302, 23.48], [2.152, 6.063, 16.138], [1.53, 7.303, 22.088], [4.013, 9.051, 23.855], [7.897, 9.052, 22.374], [6.942, 5.243, 18.317], [9.579, 8.618, 16.313], [6.781, 7.302, 22.087], [1.205, 9.05, 23.905], [9.253, 7.425, 19.718], [9.262, 9.054, 23.85], [4.011, 5.556, 23.86], [8.38, 1.032, 14.855], [10.118, 0.175, 16.244], [4.366, 7.019, 16.283], [7.677, 3.198, 11.635], [0.353, 6.896, 18.557], [3.778, 10.142, 16.192], [6.549, 7.627, 15.216], [1.073, 7.831, 14.802], [5.673, 9.024, 13.842], [8.373, 3.585, 18.24], [4.892, 8.818, 17.331], [3.878, 2.318, 11.666], [0.498, 4.133, 18.58], [9.365, 4.015, 15.266], [9.756, 6.335, 14.773], [3.807, 8.454, 14.745], [1.5, 8.865, 18.469], [6.719, 9.259, 18.412], [8.455, 5.51, 20.154], [0.03, 8.992, 20.023], [7.578, 4.447, 13.945]]}, "structure_after_r2SCAN": {"cell_angstrom": [10.5, 10.5, 29.0], "elements": "O O Si O O O O Si Si O O Si O O O Si O O Si Si Si O O Si O O O Si O O Si Si O O O O O Si Si O O O Si Si O O Si O O Si O O O O O O O O O Si O Si Si O O O O Si Si O O Si Hf O O O Hf Hf O O O Hf O Hf O Hf Hf O O Hf Hf O O O O Hf O O O O Hf Hf O Hf Hf O O O O O O O O O Hf Hf Hf Hf O O O O O Hf O O Hf O O O O Hf O O O Hf Hf O O O Hf O O O Lu Lu O O Lu O Pm Lu O O O O Pm O O Lu Lu O O O", "tags": "10001011101011000110110111110011001110110101000100010101111001010000100011221212111121222222212221121212211211221112122212211111111212221122122111111111111111111111", "positions_angstrom": [[9.853, 2.885, 10.26], [0.514, 7.755, 7.886], [7.578, 5.099, 5.925], [5.448, 2.96, 7.279], [9.924, 0.415, 11.138], [6.96, 9.418, 5.707], [8.977, 7.596, 11.649], [9.277, 3.474, 11.658], [2.627, 0.541, 9.302], [1.35, 4.02, 5.34], [4.616, 0.074, 12.858], [0.034, 3.964, 6.325], [1.28, 1.397, 9.442], [3.032, 0.867, 18.037], [3.249, 5.728, 5.57], [6.077, 6.374, 8.178], [7.47, 6.648, 5.351], [9.904, 6.23, 9.652], [10.221, 1.341, 9.862], [3.808, 7.034, 6.335], [4.218, 3.849, 11.204], [9.76, 5.007, 11.937], [5.039, 7.69, 5.506], [6.831, 1.574, 15.018], [5.74, 0.783, 10.538], [7.655, 9.446, 10.12], [6.38, 2.31, 13.63], [6.735, 3.724, 12.871], [6.71, 7.757, 7.611], [0.316, 5.029, 7.516], [6.314, 10.18, 9.497], [4.387, 0.813, 11.503], [4.504, 6.445, 7.709], [2.979, 3.756, 7.412], [9.764, 2.633, 12.972], [3.165, 0.057, 10.728], [1.114, 6.826, 11.627], [4.164, 3.02, 8.236], [10.038, 6.434, 11.248], [7.873, 9.686, 12.807], [4.05, 3.232, 5.088], [1.999, 6.106, 9.285], [5.555, 2.891, 5.672], [7.781, 8.684, 11.544], [9.461, 0.794, 8.519], [3.743, 1.508, 8.644], [9.966, 0.881, 6.989], [5.206, 8.955, 9.537], [0.534, 10.145, 6.676], [2.902, 4.169, 5.82], [2.411, 9.718, 8.416], [6.026, 6.428, 9.789], [6.595, 4.036, 5.16], [5.4, 4.384, 12.18], [0.008, 2.388, 6.712], [6.864, 2.551, 16.296], [6.237, 8.017, 11.801], [2.931, 4.838, 11.431], [3.739, 7.273, 10.99], [0.559, 6.25, 8.527], [9.084, 4.483, 5.759], [5.234, 7.662, 10.515], [1.488, 8.949, 7.33], [4.531, 3.844, 9.596], [8.576, 0.774, 6.179], [6.12, 1.372, 5.497], [6.996, 5.216, 7.46], [7.029, 0.372, 6.433], [2.462, 6.263, 10.831], [2.605, 8.134, 6.444], [6.599, 0.377, 8.058], [6.583, 7.89, 5.987], [9.407, 0.586, 13.064], [8.141, 2.171, 20.22], [6.427, 5.771, 23.902], [1.508, 0.523, 22.096], [4.134, 4.16, 19.756], [2.619, 9.27, 22.378], [8.24, 5.52, 16.619], [9.285, 4.021, 21.898], [5.336, 9.186, 19.999], [1.83, 5.768, 18.076], [2.795, 9.318, 20.194], [9.489, 3.85, 19.826], [3.985, 2.273, 23.866], [1.453, 2.369, 18.236], [0.033, 0.519, 23.483], [4.038, 0.524, 21.902], [9.234, 2.272, 23.858], [2.622, 2.272, 22.387], [7.869, 5.77, 22.374], [9.232, 5.775, 23.854], [6.429, 9.266, 23.903], [3.2, 2.31, 20.247], [1.176, 2.271, 23.91], [5.284, 0.517, 23.487], [4.036, 4.02, 21.903], [8.047, 9.333, 20.204], [5.844, 0.32, 15.293], [6.755, 4.018, 22.095], [4.242, 7.557, 19.874], [5.282, 7.518, 23.48], [3.085, 7.418, 18.24], [5.283, 4.019, 23.488], [7.871, 2.27, 22.38], [5.879, 3.66, 18.966], [2.824, 5.758, 20.201], [1.506, 4.021, 22.097], [5.464, 6.017, 19.768], [0.224, 2.21, 19.938], [9.283, 7.519, 21.891], [6.755, 0.519, 22.093], [0.458, 0.465, 18.263], [5.504, 5.712, 17.058], [7.111, 2.206, 18.258], [0.03, 4.02, 23.486], [8.427, 7.351, 15.966], [2.619, 5.772, 22.38], [1.175, 5.773, 23.904], [9.287, 0.524, 21.895], [7.804, 7.531, 18.182], [4.033, 7.518, 21.896], [6.428, 2.267, 23.906], [4.049, 0.435, 19.749], [8.342, 0.519, 18.0], [2.964, 3.978, 18.134], [9.542, 0.464, 19.761], [5.7, 0.903, 18.755], [1.784, 9.62, 16.355], [0.217, 10.216, 14.112], [0.491, 2.444, 16.504], [0.03, 7.52, 23.478], [2.124, 6.317, 16.176], [1.502, 7.521, 22.086], [3.985, 9.268, 23.853], [7.869, 9.269, 22.372], [6.937, 5.443, 18.267], [9.782, 8.75, 16.401], [6.753, 7.52, 22.085], [1.177, 9.267, 23.903], [9.225, 7.633, 19.734], [9.234, 9.271, 23.848], [3.984, 5.773, 23.858], [8.408, 1.077, 14.854], [10.155, 0.362, 16.251], [4.3, 7.196, 16.327], [7.668, 3.362, 11.566], [0.342, 7.064, 18.637], [3.789, 10.364, 16.177], [6.673, 7.884, 15.303], [1.141, 8.05, 14.874], [5.706, 9.119, 13.862], [8.347, 3.796, 18.243], [4.866, 9.027, 17.332], [3.873, 2.352, 11.659], [0.49, 4.324, 18.603], [9.362, 4.292, 15.141], [9.84, 6.518, 14.745], [3.801, 8.587, 14.752], [1.461, 9.032, 18.453], [6.704, 9.459, 18.391], [8.423, 5.719, 20.162], [-0.002, 9.205, 20.016], [7.567, 4.612, 13.887]]}, "notes_on_the_results": {"known_limit": "Where our DFT code holds a lanthanide's 4f shell in the core, it uses pslibrary's PAW files with an added f projector. That projector was set by agreement with VASP, so a repeat in VASP isn't wholly independent. "}, "run_times": ["melt and quench of 2 cells with the learned potential PET-MAD, 64 runs (164 atoms): 2,552 to 5,030 s each on 4 vCPUs (AMD EPYC, Intel Xeon).", "r²SCAN relaxation in our DFT code, 128 runs (164 atoms): 147 to 1,136 s each on 16 vCPUs (AMD EPYC, Intel Xeon).", "HSE06 single point in our DFT code, 4 runs (164 atoms): 464 to 1,301 s each on 16 vCPUs (AMD EPYC, Intel Xeon)."]}